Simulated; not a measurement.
{"formula": "SrCaMo2O8", "space_group": "I-4m2", "property": "band gap", "method": {"name": "HSE06, without phonons or spin–orbit coupling, but for the values that name the coupling", "program": "dft"}, "values": {"band_gap_eV": 5.36, "gap_type": "direct", "valence_top_at": "Γ", "conduction_bottom_at": "Γ", "least_direct_gap_eV": 5.36, "band_gap_with_spin_orbit_eV": 5.36}, "structure": {"cell": {"a": 7.53, "c": 6.707}, "sites": [["Sr", "2a", 0, 0, 0], ["Ca", "2c", 0, 0.5, 0.25], ["Mo", "2b", 0, 0, 0.5], ["Mo", "2d", 0, 0.5, 0.75], ["O", "8i", 0.187, 0, 0.6598], ["O", "8i", 0.3184, 0, 0.084]], "relaxed_in": "r²SCAN", "starting_structure": "a calculated one from the Alexandria database"}, "ground_state": {"method": "r²SCAN", "program": "dft", "energy_above_hull_meV_per_atom": 51, "band_gap_eV": 4.28, "magnetic_order": "none"}, "notes_on_the_results": {"notes": ["Spin–orbit coupling doesn't change the gap in r²SCAN on this structure, and so is taken not to change HSE06's."], "on_the_method": {"known_error": "In our tests on 35 oxides of early transition metals to which it gave over 4 eV, HSE06's gap was always wider than the measured one, mostly an edge of absorption, by 1.0 eV on average."}}, "run_times": {"this_property": ["HSE06 single point with band energies (12 atoms, 3×3×3 k-mesh, bands at 4 k-points): 36 s on 16 vCPUs (Intel Xeon).", "r²SCAN+SOC single point with band energies (12 atoms, 45 k-points, with a search for the band edges over many further k-points): 29 s on 16 vCPUs (AMD EPYC).", "Together these used 17 vCPU-minutes.", "Of these, the runs added for a study of the band edges with spin–orbit coupling (methods run: r²SCAN+SOC) used 7.7 vCPU-minutes.", "A calculation may also rest on runs that weren't added for it."]}}